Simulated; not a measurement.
{"material": "A free film of anatase (I4₁/amd) TiO2 with (112) faces, 6 layers of cations thick, at its crystal's own lattice, with 3 × (H2O taken up) on each face of the cell", "series": ["A free film of anatase (I4₁/amd) TiO2 with (112) faces, 6 layers of cations thick, at its crystal's own lattice, with both faces ended alike. What changes is the ending.", "A free film of anatase (I4₁/amd) TiO2 with (112) faces, 6 layers of cations thick, at its crystal's own lattice, with n × (H2O taken up) on each face of the cell. What changes is the number n."], "method": "Plane-wave PAW DFT in VASP 6.6.1, with static nuclei and a 600 eV cutoff, on a neutral periodic film of Ti12O30H12 with 14 Å of vacuum and a dipole correction. It was cut from the crystal's r²SCAN+rVV10 structure (indexed on a cell of 3.775, 3.775 and 9.530 Å at 90.0°, 90.0° and 90.0°), with a face of 5.338 × 5.462 Å at 90.0°. Energies are on a 2×2 k-mesh that is shifted off Γ. Levels are on a 2×2 one with Γ, which can miss a band's edge, and so are HSE06's energies, as differences from r²SCAN+rVV10's. One-shot HSE06 is HSE06's energy and levels on r²SCAN+rVV10's orbitals, without self-consistency. There is no vibrational energy, substrate or electrode. The learned potential PET-MAD, with an electrostatic term of ours, relaxed 1023 arrangements of a face on 2 cuts of the crystal, with the inside held, and then 60 whole films. With its steps, r²SCAN+rVV10 relaxed 3 structures, and this is the lowest that keeps the phase. The others ended +0.00 and +0.00 eV from it. No larger cell was searched, and no other phase unless the film fell into it. Every atom was free, with no symmetry. The other functionals' values are single points on that structure and on its crystal's. By our own marks, a film keeps its phase if at most a twentieth of its middle layers' bonds break, as few are new, and as vectors they lie within 0.35 Å of the crystal's on average. A bond that moves by over 1.2 Å counts as broken.", "known_errors": ["r²SCAN+rVV10's adsorption energies of water, with no vibrations, against 10 heats measured on oxides' powders: 39% off on average (our mark is 25%), and 10 are too large in size; the changes between them are 59% off (mark 50%), and 26 of 33 go the right way. This missed our marks.", "r²SCAN+rVV10's adsorption energies of water and ammonia, with no vibrations, against 6 from thermal desorption off single faces of TiO2 and MgO: 24% off on average (our mark is 25%), and 5 are too large in size; the changes between them are 40% off (mark 50%), and 6 of 6 go the right way. This met our marks.", "r²SCAN+rVV10's surface energies with water, against 7 measured on powders: 62% off on average (our mark is 25%), and 0 are too large in size; the changes between them are 92% off (mark 50%), and 13 of 17 go the right way. This missed our marks.", "The crystals' ionisation energies in HSE06, one-shot or self-consistent, against 9 from photoemission on oxides and GaN: 7% off on average (our mark is 10%), and 3 are too large in size; the changes between them are 71% off (mark 50%), and 24 of 27 go the right way. This missed our marks.", "A search with twice the effort, from another seed, found a lower form, by over 0.02 J/m², in 3 of 34 films with an ending or moved ions that keep their phase. The largest gain was 0.09 J/m², or 8% of their mean surface energy.", "The records give the forms so found, but a film with no such start may have missed as much.", "With hydrogen on the faces, the levels depend on which of several nearly tied arrangements is lowest. In 33 of our first 94 watered films with several forms, those within 0.1 eV of each other differed by over 0.5 eV in the vacuum's step, and by up to 1.9 eV, or 30% of an ionisation energy.", "In PBEsol, Quantum ESPRESSO's energies for each area differ from VASP's by 1.1% on average, in 82 of our bare films.", "On average over the 83 of our bare TiO2 films that had both, one-shot HSE06 differs from self-consistent HSE06 by 1.2% in the energy for each area, -0.04 eV (-0.4%) in the ionisation energy and +0.40 eV (+10.1%) in the gap.", "All these functionals put the anatase, brookite and α-PbO₂-type crystals under rutile, but calorimetry has the first two 27 and 7 meV per cation over it (Ranade et al., 2002), so comparisons of TiO2's phases are biased against rutile."], "doubts": ["Some of these results are doubtful; see the notes after them."], "thickness_at_the_crystal's_density_nm": 1.4, "r²SCAN+rVV10_phase": "Of the 36 bonds that its middle has as cut, it has broken 0, and it has made 0 new. As vectors they lie 0.03 Å from the crystal's. The coordination there is 6.0. So it keeps its phase.", "energies": {"about": "The film's energy over that of its crystal and the gases, for the area of its two faces, so it's their mean. The cell takes up 6 H2O, as free molecules at 0 K.", "surface_energy_J_per_m2": {"r²SCAN+rVV10": -0.669, "r²SCAN": -0.63, "PBEsol": -0.72, "LDA": -1.109, "one-shot HSE06": -0.461, "HSE06": -0.463}, "the_compound's_usual_phase": "rutile (P4₂/mnm)", "the_film's_energy_over_that_phase's_crystal_and_the_gases_meV_per_cation": {"r²SCAN+rVV10": -207.2, "r²SCAN": -233.6, "PBEsol": -281.8, "LDA": -372.1, "one-shot HSE06": -230.4, "HSE06": -232.1}, "its_own_crystal's_part_of_that_meV_per_cation": {"r²SCAN+rVV10": -4.3, "r²SCAN": -42.5, "PBEsol": -63.4, "LDA": -35.8, "one-shot HSE06": -90.5, "HSE06": -91.7}, "coverage": "10.29 × (H2O taken up) per nm²", "energy_of_the_change_from_the_bare_film_eV": {"for": "each (H2O taken up)", "r²SCAN+rVV10": -1.122, "r²SCAN": -0.982, "PBEsol": -0.969, "LDA": -1.333, "one-shot HSE06": -0.8, "HSE06": -0.81, "methods_agree_on_the_sign": "yes"}}, "r²SCAN+rVV10_stress": {"about": "The film's stress beyond its crystal's, as the mean of its two faces. It's positive where a face would shrink, and x is along the cell's first axis.", "surface_stress_N_per_m": {"xx": -0.17, "yy": 0.69, "xy": -0.03}}, "levels_eV": {"the_top's_vacuum_over_the_bottom's": {"r²SCAN+rVV10": -0.01, "r²SCAN": -0.01, "PBEsol": -0.01, "LDA": -0.01, "HSE06": -0.02}, "about_the_edges": "Against the vacuum beside each face. The film's own edges are its last filled and first empty levels, wherever in the film they lie. The crystal's edges are those of the bulk, placed by the mean potential at the middle layers' cations, so they leave out surface states and confinement.", "the_film's_own_edges": {"r²SCAN+rVV10": {"top": {"ionisation_energy": 7.07, "electron_affinity": 4.37}, "bottom": {"ionisation_energy": 7.08, "electron_affinity": 4.39}, "gap": 2.7}, "one-shot HSE06": {"top": {"ionisation_energy": 7.77, "electron_affinity": 3.54}, "bottom": {"ionisation_energy": 7.78, "electron_affinity": 3.56}, "gap": 4.22}, "HSE06": {"top": {"ionisation_energy": 7.82, "electron_affinity": 3.98}, "bottom": {"ionisation_energy": 7.84, "electron_affinity": 4.0}, "gap": 3.84}}, "the_crystal's_edges": {"r²SCAN+rVV10": {"top": {"ionisation_energy": 7.06, "electron_affinity": 4.52}, "bottom": {"ionisation_energy": 7.08, "electron_affinity": 4.54}, "gap": 2.54}, "one-shot HSE06": {"top": {"ionisation_energy": 7.76, "electron_affinity": 3.7}, "bottom": {"ionisation_energy": 7.77, "electron_affinity": 3.71}, "gap": 4.06}, "HSE06": {"top": {"ionisation_energy": 7.82, "electron_affinity": 4.15}, "bottom": {"ionisation_energy": 7.84, "electron_affinity": 4.16}, "gap": 3.68}}, "change_in_the_crystal's_ionisation_energy_from_the_bare_film_as_the_faces'_mean": {"r²SCAN+rVV10": -1.1, "one-shot HSE06": -1.11, "HSE06": -1.12, "methods_agree_on_the_sign": "yes"}}, "r²SCAN+rVV10_structure": {"about": "Coordinations are Hoppe's effective ones, with their weighted bond lengths. An anion's charge is Bader's, with its hydrogens'. A face's anions are those down to 1.2 Å under its outer layer of cations.", "space_group_within_0.05_A": "P-1", "its_cut_leaves_two_like_faces": true, "the_crystal": {"coordination": 6.0, "bond_A": 1.945, "bader_charge_e": 2.36, "anions": ["4 O on 3 cations at 1.95 Å, -1.18 e"]}, "layers_of_cations_from_the_top": {"coordination": [5.3, 6.0, 6.0, 6.0, 6.0, 5.3], "bond_A": [1.926, 1.943, 1.945, 1.945, 1.943, 1.926], "bader_charge_e": [2.32, 2.36, 2.36, 2.36, 2.36, 2.32]}, "spacings_between_them_A": [2.309, 2.329, 2.322, 2.329, 2.309], "their_changes_from_the_crystal's_percent": [-0.8, 0.0, -0.3, 0.0, -0.8], "each_face's_anions_and_any_foreign_ones_inside": {"top": ["2 O on 2 cations at 1.89 Å, -1.16 e", "2 O on 3 cations at 1.95 Å, -1.16 e", "1 OH2 on 0 cations, +0.02 e", "2 OH2 on 1 cation at 2.17 Å, +0.01 e"], "bottom": ["2 O on 2 cations at 1.89 Å, -1.16 e", "2 O on 3 cations at 1.95 Å, -1.16 e", "1 OH2 on 0 cations, +0.02 e", "2 OH2 on 1 cation at 2.17 Å, +0.01 e"]}, "cell_A": [[5.338, 0.0, 0.0], [0.0, 5.462, 0.0], [0.0, 0.0, 32.4]], "fractional_positions": {"H": "0.9045 0.2719 0.7846; 0.0249 0.0689 0.7590; 0.2013 0.3843 0.7453; 0.5190 0.8223 0.7328; 0.4358 0.4511 0.7155; 0.3046 0.9724 0.7132; 0.9459 0.9454 0.2868; 0.8145 0.4670 0.2844; 0.7317 0.0958 0.2673; 0.0491 0.5338 0.2547; 0.2256 0.8492 0.2410; 0.3463 0.6463 0.2154", "O": "0.0643 0.1971 0.7790; 0.2598 0.4919 0.7223; 0.4846 0.9808 0.7209; 0.9910 0.9158 0.7089; 0.7480 0.4158 0.7076; 0.9971 0.2829 0.6472; 0.7578 0.7834 0.6468; 0.2600 0.6540 0.6399; 0.4914 0.1543 0.6394; 0.2479 0.0277 0.5780; 0.5017 0.5281 0.5779; 0.0038 0.4059 0.5655; 0.7455 0.9060 0.5653; 0.0000 0.7731 0.5058; 0.7508 0.2734 0.5058; 0.4996 0.6447 0.4942; 0.2504 0.1450 0.4942; 0.5051 0.0121 0.4347; 0.2467 0.5122 0.4345; 0.7487 0.3900 0.4221; 0.0026 0.8904 0.4220; 0.7588 0.7637 0.3606; 0.9903 0.2640 0.3600; 0.4925 0.1346 0.3532; 0.2532 0.6351 0.3528; 0.5024 0.5022 0.2923; 0.2594 0.0022 0.2911; 0.7659 0.9372 0.2792; 0.9905 0.4262 0.2777; 0.1863 0.7209 0.2209", "Ti": "0.9800 0.6168 0.6795; 0.7688 0.1199 0.6784; 0.4932 0.8442 0.6079; 0.2571 0.3460 0.6075; 0.9954 0.0887 0.5360; 0.7547 0.5900 0.5357; 0.4957 0.3281 0.4643; 0.2550 0.8295 0.4640; 0.9933 0.5720 0.3925; 0.7571 0.0737 0.3920; 0.4816 0.7981 0.3216; 0.2703 0.3012 0.3205"}}, "notes_on_the_results": {"doubts": ["Some of its molecules are on no cation, and can turn at little cost, so its levels and the vacuum's step are those of just one of many nearly tied arrangements."]}, "run_times": ["a crystal's r²SCAN+rVV10 relaxation in VASP, with steps from PET-MAD, 2 runs (6 atoms): 218 to 370 s each on 8 vCPUs (AMD EPYC, Intel Xeon).", "a search of the faces with the learned potential PET-MAD, 6 runs (36 to 54 atoms): 166 to 594 s each on 16 vCPUs (AMD EPYC, Intel Xeon).", "a film's r²SCAN+rVV10 relaxation in VASP, with steps from PET-MAD, 4 runs (36 to 54 atoms): 757 to 1,582 s each on 16 vCPUs (AMD EPYC, Intel Xeon).", "relaxations with the learned potential PET-MAD, 2 runs (54 atoms): 20 to 27 s each on 8 vCPUs (AMD EPYC, Intel Xeon).", "a film's single points in VASP, in r²SCAN+rVV10, r²SCAN, PBEsol and the LDA, with Bader's charges by critic2, 2 runs (36 to 54 atoms): 1,109 to 1,728 s each on 16 vCPUs (AMD EPYC).", "a film's one-shot HSE06 single point in VASP, after one in r²SCAN+rVV10, 2 runs (36 to 54 atoms): 437 to 548 s each on 16 vCPUs (AMD EPYC).", "a film's HSE06 single point in VASP, after one in r²SCAN+rVV10, 2 runs (36 to 54 atoms): 3,499 to 3,594 s each on 32 vCPUs (AMD EPYC, Intel Xeon).", "a crystal's single points in VASP, in r²SCAN+rVV10, r²SCAN, PBEsol and the LDA, with Bader's charges by critic2, 3 runs (6 atoms): 137 to 302 s each on 8 vCPUs (AMD EPYC).", "a crystal's one-shot HSE06 single point in VASP, after one in r²SCAN+rVV10, 3 runs (6 atoms): 66 to 351 s each on 8 vCPUs (AMD EPYC, Intel Xeon).", "a crystal's HSE06 single point in VASP, after one in r²SCAN+rVV10, 2 runs (6 atoms): 801 to 1,172 s each on 16 vCPUs (AMD EPYC).", "a crystal's HSE06 single point in VASP, after one in r²SCAN+rVV10 (6 atoms): 2,179 s on 32 vCPUs (AMD EPYC).", "a molecule's r²SCAN+rVV10 relaxation in VASP, and its single points in the other functionals (3 atoms): 457 s on 16 vCPUs (AMD EPYC)."]}